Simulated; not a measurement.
{"material": "amorphous Sb₉Te₅₄Se₃₇", "nominal_atomic_percent": {"Sb": 9.0, "Se": 37.0, "Te": 54.0}, "how_its_cells_were_made": "A learned potential (a NEP) cooled 6 melts of about 99 atoms (starting temperature 1200 K) at 0.7 K/ps, under 0.3 GPa, and another, PET-MAD, annealed them. VASP, in r²SCAN+rVV10 without spin, then relaxed each glass's atoms and volume at 0 K. The melts were cooled under a load, which was chosen to bring six trial glasses near their measured densities. So fast a quench leaves more disorder than a real glass has, and the composition may really crystallise or unmix.", "cell": "Number 3 of 6. One cell's values scatter about the glass's.", "atoms_in_the_cell": {"Sb": 8, "Se": 36, "Te": 52}, "structure": {"method": "A learned potential's quench, last relaxed in r²SCAN+rVV10 by our DFT code.", "cubic_cell_side_angstrom": 14.689, "positions_angstrom": {"Sb": [[1.32, 3.65, 4.88], [3.92, 0.01, 12.37], [4.66, 4.41, 7.62], [13.51, 14.5, 4.93], [14.48, 13.22, 12.83], [12.6, 2.19, 10.51], [8.02, 13.33, 11.61], [2.2, 4.8, 1.46]], "Se": [[8.63, 7.69, 12.13], [3.28, 7.0, 0.33], [5.26, 4.3, 4.09], [0.91, 0.5, 11.57], [9.72, 5.21, 2.44], [14.19, 4.18, 11.18], [5.33, 7.19, 5.47], [0.4, 11.05, 10.8], [11.55, 5.29, 13.76], [12.17, 13.27, 11.52], [1.16, 4.78, 8.8], [5.73, 6.33, 8.99], [3.68, 3.3, 9.8], [8.91, 0.6, 10.09], [11.02, 5.25, 5.97], [12.12, 7.31, 4.74], [9.53, 1.92, 14.15], [14.57, 13.08, 2.95], [13.49, 12.32, 7.77], [1.99, 9.97, 4.8], [6.57, 14.57, 13.31], [0.17, 5.31, 14.6], [3.75, 2.58, 4.69], [13.22, 0.05, 0.14], [10.75, 3.94, 10.11], [5.98, 12.47, 10.2], [7.03, 13.37, 4.4], [9.94, 13.55, 6.27], [7.54, 10.31, 6.83], [3.78, 11.24, 2.35], [0.7, 2.32, 2.64], [1.27, 0.51, 5.71], [3.31, 12.37, 13.15], [1.44, 5.95, 3.62], [8.73, 3.01, 2.52], [2.48, 5.71, 6.96]], "Te": [[4.76, 5.37, 13.4], [2.64, 12.15, 8.38], [7.07, 1.25, 8.42], [3.88, 1.0, 8.72], [7.61, 10.97, 3.1], [7.43, 12.42, 0.68], [8.27, 10.12, 13.41], [10.1, 1.21, 5.07], [8.01, 9.38, 9.19], [1.65, 7.25, 11.12], [10.31, 8.97, 4.2], [3.89, 9.48, 8.7], [5.59, 9.58, 14.02], [8.77, 4.23, 13.27], [12.78, 11.19, 3.13], [12.93, 2.16, 3.46], [0.58, 3.04, 13.23], [5.06, 9.63, 6.04], [12.87, 9.96, 6.8], [11.25, 13.35, 8.48], [5.3, 3.08, 0.39], [2.55, 9.94, 11.64], [6.54, 3.39, 11.78], [1.78, 10.64, 0.75], [12.19, 5.31, 1.57], [14.11, 8.31, 9.92], [7.69, 4.77, 9.57], [11.48, 10.82, 11.93], [7.02, 6.55, 1.94], [5.2, 8.01, 11.83], [8.74, 6.2, 6.41], [4.42, 13.01, 6.4], [7.51, 2.94, 4.78], [14.03, 8.81, 14.49], [1.13, 0.22, 8.29], [12.24, 2.17, 13.83], [6.98, 13.13, 7.93], [5.55, 14.68, 2.79], [10.14, 13.53, 0.45], [12.08, 10.79, 0.08], [3.32, 1.19, 0.22], [10.47, 2.8, 7.56], [13.19, 2.39, 7.59], [11.15, 7.42, 12.3], [0.72, 8.84, 6.69], [13.63, 5.94, 8.33], [4.64, 7.58, 2.78], [10.68, 13.14, 3.1], [3.15, 13.46, 3.42], [0.48, 9.04, 2.6], [10.07, 7.89, 8.23], [9.02, 8.55, 1.69]]}}, "density": {"method": "The volume that VASP's r²SCAN+rVV10 gave after the learned potential's quench.", "known_error": "It was about 4% under the measured density in 32 chalcogenide glasses and films.", "g_per_cm3": 5.48}, "thermal_conductivity": {"method": "Calculated by the harmonic theory of Allen and Feldman, in r²SCAN+rVV10 without spin, by our plane-wave PAW DFT code. That relaxed the cell's atoms again at its volume, to 0.003 eV/Å, and found its force constants by perturbation theory, at 300 eV and Γ. They were interpolated to 4×4×4 wavevectors. The long-ranged forces of the Born charges are left out in this cell, where the filled and empty levels at that k-point, which may be a defect's, lie within 0.5 eV, and the levels there are smeared by 0.05 eV. A mode's diffusivity sums its couplings to the others by the heat flux, and we gave that sum's delta function a Gaussian's standard deviation of 0.29 meV, which is four spacings of the lower half of the modes. The modes have Bose–Einstein statistics, and the structure is frozen at every temperature. Anharmonicity, the long free paths of sound waves, any electrons' heat and a film's interfaces are left out.", "known_error": "It usually reads low, and it failed its check on changes. For about 35 chalcogenide glasses and films at room temperature, it gave a median of about 0.75 of the measured value, and 0.6 to 1.15 for eight in ten. Most bulk selenides read about 0.7, as did Ge₂Sb₂Te₅, the best-measured film, while one laboratory's films and two Te-rich glasses mostly read high. It followed the changes among bulk Ge–Ga–Se glasses, but among like tellurides it did worse than assuming none. Other temperatures are unchecked, and many such glasses soften or crystallise below 600 K.", "cautions": ["Some of these results are doubtful; see the notes after them."], "at_300_k_w_per_m_k": 0.157, "along_x_y_and_z_at_300_k_w_per_m_k": [0.165, 0.152, 0.154], "by_temperature_w_per_m_k": {"100 K": 0.148, "150 K": 0.153, "200 K": 0.156, "250 K": 0.157, "300 K": 0.157, "400 K": 0.158, "500 K": 0.158, "600 K": 0.158}, "notes_on_the_results": {"cautions": ["In this cell, some interpolated modes away from Γ are imaginary, and are left out."]}}, "run_times": ["r²SCAN+rVV10 relaxation, perturbation theory and Allen–Feldman sums in our DFT code (96 atoms): 1,008 s on 16 vCPUs (AMD EPYC)."]}